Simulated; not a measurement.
{"formula": "NaSbS2", "space_group": "C2/c", "property": "relaxed structure and ground state", "method": {"name": "B3LYP", "program": "dft", "in_general": "The crystal is relaxed with density functional theory in a plane-wave PAW code, using B3LYP, a hybrid functional that was fitted to molecules, with a fifth of exact exchange, with spin. DFT starts from a learned potential's guess (PET-MAD or PET-OMat) where that lies near the starting structure, and from the starting structure too where the guess goes far. A few collinear magnetic orders are tried wherever a moment survives, and the relaxation keeps the starting symmetry unless such an order lowers it. All this is at 0 K, for perfectly ordered crystals, without zero-point energy, spin–orbit coupling, a Hubbard U or long-range dispersion forces. Here r²SCAN relaxes each crystal first and searches its magnetic orders. B3LYP then relaxes it again on a coarser k-mesh, and its energy is corrected to the usual mesh by the change that r²SCAN shows between the two. In HSE06, where we tested it, that leaves an error of about 2 meV per atom in an insulator, and up to 20 in a metal. Where both functionals give a crystal no moments and a gap of over 0.15 eV, and r²SCAN shows that the coarser mesh displaces its structure, that is corrected in the same way.", "caveats": ["It was published in P-1, but has C2/c within 0.1 Å."]}, "values": {"volume_Å3_per_atom": 26.29, "density_g_per_cm3": 3.3, "band_gap_eV": 2.3, "least_direct_gap_eV": 2.3, "magnetic_order": "none"}, "structure": {"cell": {"a": 8.432, "b": 8.689, "c": 6.982, "beta": 124.66}, "sites": [["Na", "4e", 0, 0.1326, 0.25], ["Sb", "4e", 0, 0.5934, 0.25], ["S", "8f", 0.2189, 0.4123, 0.2405]], "relaxed_in": "B3LYP", "starting_structure": "a measured one from the Crystallography Open Database", "before_relaxation": {"space_group": "P-1", "cell": {"a": 5.825, "b": 5.828, "c": 6.833, "alpha": 113.46, "beta": 113.48, "gamma": 90.07}, "sites": [["Na", "2i", 0.1338, 0.3684, 0.2495], ["Sb", "2i", 0.3972, 0.1027, 0.75], ["S", "2i", 0.1907, 0.8681, 0.2594], ["S", "2i", 0.3681, 0.6909, 0.7601]]}}, "measured": ["Measured at an unlisted temperature, in space group P-1: a = 5.825 Å, b = 5.828 Å, c = 6.833 Å, α = 113.46°, β = 113.48° and γ = 90.07° (Zhurnal Strukturnoi Khimii 20, 148, 1979; COD 1530128). The relaxed volume is 9.8% larger. The relaxed crystal is more symmetric than the measured one: its cell's shape differs by strains of up to 2.1%, and its atoms are displaced by up to 0.08 Å."], "notes_on_the_results": {"notes": ["Relaxed NaSbS₂: space group C2/c, 8 atoms in the primitive cell, 26.29 Å³ per atom, 3.30 g/cm³", "The crystal began in space group P-1 with 8 atoms in the primitive cell, and ended within 0.03 Å of this higher symmetry.", "Neighbours: Na has 6 S (2 at 2.97, 2 at 3.02 and 2 at 3.08 Å) [NaS₆ octahedron, angles 76 to 101°]. Sb has 4 S (2 at 2.46 and 2 at 2.82 Å, the nearest two 100° apart) [SbS₄, with angles of 86, 92, 100 and 178°]. S has 2 Sb at 2.46 and 2.82 Å and 3 Na (1 at 2.97, 1 at 3.02 and 1 at 3.08 Å). The shortest Sb–Sb distance is 3.85 Å.", "Elemental Sb couldn't be calculated in B3LYP, so there is no formation energy.", "Magnetism: no moments.", "r²SCAN had relaxed the crystal to 24.36 Å³ per atom.", "The first relaxation, in r²SCAN, removed the written distortion, so B3LYP began without it.", "Band gap (B3LYP): 2.30 eV, direct, at the zone-boundary point k = (0, 1, 0). On this structure r²SCAN's gap is 1.46 eV, and direct. Here k is in the reciprocal axes of the conventional cell."]}, "run_times": {"this_calculation": ["r²SCAN single point, 2 runs (8 atoms): 6 s (36 k-points) and 23 s (4×4×4 k-mesh, spin-polarised) on 4 vCPUs.", "r²SCAN single point (8 atoms, 6×6×6 k-mesh): 6 s on 16 vCPUs (AMD EPYC).", "r²SCAN relaxation, 2 runs (8 atoms, 9 steps): 11 s (4×4×4 k-mesh) and 2.1 min (240 k-points) on 4 vCPUs (AMD EPYC).", "B3LYP relaxation (8 atoms, 36 k-points, 9 steps): 34 s on 16 vCPUs (AMD EPYC).", "r²SCAN single point with band energies (8 atoms, 48 k-points, bands at 196 k-points): 9 s on 16 vCPUs (AMD EPYC).", "r²SCAN single point with band energies, 5 runs (8 atoms, 48 k-points): from 6 s to 15 s (both of those: bands at 15 k-points) on 4 vCPUs, summing to 52 s.", "B3LYP single point with band energies (8 atoms, 100 k-points, bands at 2 k-points): 37 s on 16 vCPUs (AMD EPYC).", "Together these used 38 vCPU-minutes."]}}